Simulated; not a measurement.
{"formula": "BaCaPtSi3", "space_group": "Fmmm", "property": "optical response and colour of a metal", "method": {"name": "r²SCAN", "program": "dft", "known_error": "In our tests on 21 metals, its reflectance near 633 nm missed the measured one by 4 percentage points in the median, but by 19 to 28 in copper, TiN and AuAl₂, and in an earlier test by 38 in VN."}, "notes": ["The spectrum is that of independent particles, without local fields or spin–orbit coupling. The free electrons' damping isn't calculated, but taken as 0.1 eV. The transitions between bands are smeared by 0.1 eV, and their lifetimes, which would smooth peaks and dips, are left out.", "A reflectance is a flat surface's at normal incidence, and the colour is that of its mirror reflection in daylight. They and ε are means over polarisations. The film is free-standing and has that mean ε, and the sunlight is AM1.5G. The sphere is far smaller than the wavelength, and a value for a range is a mean over photon energy. The dip is the lowest clear local minimum from 390 to 750 nm, and its place is only rough.", "The lowest plasmon is taken as the first energy at which ε₁ rises through zero with an ε₂ under 2, or under 5 if that zero is sharp. The strongest peak of energy loss can lie far higher. Over 8 eV ε₁ often grazes zero, so the plasmon can be many eV wide, and another zero could have counted. Its energy hasn't been tested against measurement."], "structure": {"cell": {"a": 8.302, "b": 9.493, "c": 14.309}, "sites": [["Ba", "8h", 0, 0.2477, 0], ["Ca", "8f", 0.25, 0.25, 0.25], ["Pt", "8i", 0, 0, 0.1692], ["Si", "8i", 0, 0, 0.3313], ["Si", "16n", 0.2498, 0, 0.0878]], "relaxed_in": "r²SCAN", "starting_structure": "a calculated one from the Open Quantum Materials Database"}, "values": {"unscreened_plasma_energy_of_free_electrons_eV": 2.94, "least_unscreened_plasma_energy_over_polarisations_eV": 1.64, "polarisation_of_plasmon_and_onset": "along c", "lowest_plasmon_eV": 12.51, "interband_onset_eV": null, "reflectance_percent": {"450 nm": 37, "550 nm": 37, "633 nm": 38, "650 nm": 39}, "permittivity_at_633_nm": {"ε1": 2.5, "ε2": 9.3}, "dip_in_reflectance": {"wavelength_nm": 490, "reflectance_percent": 33}, "interband_ε2": {"0.5 eV": 39, "0.75 eV": 32, "1 eV": 17, "1.25 eV": 12, "1.5 eV": 12, "2 eV": 9.0, "3 eV": 11, "5 eV": 6.2}, "colour_CIELAB": {"L*": 67, "a*": 3, "b*": 0, "C*": 3}, "sunlight_absorbed_by_an_opaque_piece_percent": 56, "daylight_through_a_10_nm_film_percent": 44, "width_of_hyperbolic_range_eV": 0.0, "absorption_of_a_small_sphere_in_water_um2_per_um3": {"400 to 700 nm": 14, "700 to 1350 nm": 7.7}, "mean_interband_ε2_from_800_to_2500_nm": 21}, "ground_state": {"method": "r²SCAN", "program": "dft", "energy_above_hull_meV_per_atom": 44, "magnetic_order": "none"}, "notes_on_the_results": {"notes": ["The free electrons' plasma energy is 2.94 eV (3.4 along a, 1.6 along b and 3.4 along c). The plasmon is given for light polarised along c, where the crystal conducts best. That polarisation's ε₁ first rises through zero at 1.38 eV, but with an ε₂ of 19 that is too damped to count as a plasmon. The lowest zero that is sharp, or has little loss, is the plasmon at 12.51 eV.", "Up to 8 eV, the mean ε₂ of the transitions between bands has a local peak of 13 at 3.4 eV. For light polarised along c, the ε₂ of the transitions between bands is already over 1 at 0.3 eV, the lowest energy that is looked at, so no onset is given. A clear window, in which it stays under 1 just above the plasmon, is looked for only where the plasmon lies under 5 eV.", "At 633 nm, by axis, ε is 3.2 + 11i along a, 7.0 + 4.3i along b and −2.7 + 13i along c. Depending on the polarisation, it reflects 39% along a, 25% along b and 51% along c, a contrast of 26 points.", "Between 0.5 and 5 eV, a small sphere of it in water absorbs with its most prominent peak at 2.40 eV, where its cross-section for each volume is 16 μm² per μm³ and ε is 0.73 + 8.5i for the polarisation that absorbs most. By 5 eV that cross-section has risen further, to 75. The sphere's plasmon needs ε₁ near −3.5 and a small ε₂.", "From 3.43 eV to 6.72 eV, ε₁ is negative for one polarisation and positive for another, and that is the widest of several such stretches. But to count as hyperbolic it has to be larger in size than ε₂ in both, and no such range is 0.05 eV wide. Within that stretch it comes nearest at 4.24 eV, where ε is −3.8 + 8.2i along a, 4.4 + 8.3i along b and −3.4 + 8.6i along c."]}, "run_times": {"this_property": ["r²SCAN single point with independent-particle optics (12 atoms, 243 k-points, 160 bands, k·p interpolation between the k-points): 79 s on 4 vCPUs (AMD EPYC)."]}}